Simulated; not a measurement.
{"film": "Mo", "face": "Mo(111)", "precursor": "MoO2I2", "co_reactants": ["CH3OH"], "about": "A calculated cycle of thermal atomic layer deposition (ALD), in growth on one face of the film itself, so it says nothing of nucleation on another material. Its values are calculated, and use a measurement only where they say so. The precursor and the process may never have been tried, and volatility wasn't calculated. * marks an adsorbed species, (g) a gas and (s) a solid. Formulas show which atoms are joined, and no multiple bonds.", "caveat": "In rev-vdW-DF2's tests of this slab with Cl, CO and an adatom, a finer k-mesh than the energies' moved an energy of adsorption by up to 0.03 eV (1.5%), a wider cell (where the site was the same) by 0.010 eV (0.6%), and more held layers by 0.06 eV (3.7%), where the percentages are of those energies' mean size.", "series": ["Thermal ALD on Mo(111) with CH3OH, in which the metal's precursor changes", "Thermal ALD on Mo(111) from MoO2I2, in which the co-reactant changes", "Thermal ALD from MoO2I2 and CH3OH, in which the film or its face changes"], "conditions": "MoO2I2 at 10 Pa for 2 s, then CH3OH at 100 Pa for 10 s, each followed by 5 s in vacuum.", "method": {"slab": "The slab was cut from the crystal at rev-vdW-DF2's lattice (a = 3.149 Å), and is 9.7 Å thick, with its lowest 50% of atoms held. In rev-vdW-DF2 its surface energy is 8% above that of the lowest face that was tried, (110).", "dft": "Plane-wave PAW DFT in our DFT code. Each adsorbed fragment and each step was calculated alone on a slab about 11 to 14 Å wide. Learned potentials proposed poses and paths, and rev-vdW-DF2 gave the structures and the adsorbates' harmonic vibrations. r²SCAN+rVV10, optB88-vdW and RPBE are single points on those. optB88-vdW is close kin to rev-vdW-DF2, so their agreement shows little. RPBE has no dispersion, and can leave a molecule unbound on those structures, which acts as a false barrier to its landing, so its kinetics means little for bulky precursors.", "network": "The steps were listed by rule: the loss of each ligand, the scissions of small fragments, chosen transfers of H and of ligands, and the ways to volatile products. A step outside that list may be faster. A metal complex or silane that any of our cycles doses is taken only in the pose in which it lands, even where a step makes it on the face. Some have a form that is lower by 0.2 to about 2 eV, so such a step can be far too slow. No step here joins C* to C2*, which can matter. ", "rates": "Harmonic transition-state theory, on the adsorbates' own modes less a saddle's lowest, with those under 50 cm⁻¹ raised to that, and ideal gases with their full entropy. There's no tunnelling, and equivalent paths count once. Diffusion and a molecule's landing in its adsorbed state are assumed to have no barrier. An atom joins or leaves a solid, with no barrier, as a bare adatom. On a flat face a lone one usually lies well above the solid, so the last ligand may leave more easily at a real step or island. A metal atom can also do so with one of the face's O, as at a kink, and in a further run with one halogen. Either can give etching, which may or may not be real. Where DFT's layers of a compound film's own elements, or of Al or Zn, gather into islands, atoms also pass straight between those and the solids, which can speed etching as well as growth, though a step's values are a lone adatom's. Other atoms first have to leave theirs.", "simulation": "Our own mean-field rate equations, with 15 sites a nm² and nothing fitted to measurements, ran from the clean face for up to 100 cycles. Residues can go on building up for thousands, so even a growth that isn't marked as still changing may later fall, or stop. By-products never return, one with a metal, Si or B but no C or H leaves no faster than its vapour pressure in that functional allows (where it isn't also a reactant, and the calculated solids and 100 Pa of O2 can make it up; RPBE's is often many powers of ten above the others', and can give false etching), and the face keeps its structure. In a cycle, residues stay on top and block the face, and a solid that their chemical potentials favour is only noted. The precursor was also run by itself, on the steps that all its cycles on this face share, and once more with its metal's carbides, nitrides, oxides and phosphides free to grow and one atomic layer of the film within reach. Any carbon of its own can also become graphite, with no barrier, in a third such run, and in no other. In those three its own O, and its N except on a nitride, are crowded as its other fragments are. No other solid has a surface of its own, so the model can miss the growth of an oxide that ends a real window. The cycles ended sooner only where they repeated exactly, or were very slow to integrate. Any others are marked as still changing if their deposit varied by over 5% plus 0.005 atoms a nm² in the last 30, unless they swing. A swing's mean can depend on the time steps. Bare foreign adatoms that are under 1e-20 a site name no solid, unless the face also holds islands of them, or bare carbon chains. A gas whose solids weren't calculated is assumed to have another halide's vapour pressure: MoOI4 takes MoOBr4's. In rev-vdW-DF2 at 300 °C, 37 pairs of one metal's like chlorides, bromides and iodides, of which at least one was under 100 Pa, differed by a mean 0.8 powers of ten (6% of the free energy of vaporisation), and Mo's and Rh's fluorides by up to 4.", "crowding": "A fragment's binding weakens as in DFT's layers of it, or of one with the same two or more atoms other than H, and steeply beyond the densest, which a small cell can make too sharp for a large ligand. Any other, and NH3, is raised by the layer's spreading pressure times its van der Waals footprint, and if it's volatile by at most its binding. Any attraction in DFT's layers is left out, unless single atoms gather into islands. A gas with a calculated vapour pressure counts as volatile above 1e-4 Pa, a sharp switch that can itself start or stop the growth. Only this cycle's own layers lend their curves, so another cycle on this face may crowd the same fragment differently. A molecule that may lie on top of the layer takes almost no room, so one that evaporates slowly can pile up past a layer. A metal complex's saddle is raised as its reactants are, and any other by the mean of its two sides. There are no hydrogen bonds between unlike species, so NH3 and H2O are hindered too much. In 5678 of our rev-vdW-DF2 calculations of a fragment or a saddle in a layer of another, made after this rule was chosen, the mean rise was 0.52 eV, and 0.80 eV by this rule, whose mean error was 0.50 eV (77% of the rises' mean size). 40% of those layers were of O, CO, Cl or F, and 75% on pure metals. A full layer can jam, since a step's products need their whole size in it, which can give a false lack of growth. Growth can be very sensitive to those sizes: making one residue 7% smaller cut one cycle's a hundredfold, and giving fragments that differ only in H their own sizes, in place of one, moved some onsets by over 200 K, in several functionals alike. The model also assumes that H crowds only H, that bare metal atoms crowd only each other, that a co-reactant's own O, N, halogen, Si, B, Al or Zn species crowd only each other (but for O beside a halide or oxide precursor), and that all the rest crowd each other. In DFT's layers those groups do crowd each other. The assumption stands in for a real layer's defects and for reactions on top of it, so the groups' amounts can add up to more than a real face holds. One further run has a single group. MoO and MoOH take MoO2's curve, scaled by their footprints."}, "checks_against_measurements": ["This model missed our pass mark against published processes (70% of each outcome right, and temperatures within 50 K, better than guessing their median and 75% in order). So did an earlier version, whose cases guided its changes. It ran at its own doses, on flat faces, and is fitted to no case, but wasn't built blind to any. Growth counted, self-limited or not, at any temperature that the paper tried, unless one foreign solid stayed favoured. The figures are rev-vdW-DF2's. Its new cases are too few for a pass. Of 6 processes that grew the metal, it grew it in 3, but all of those are just old cases with one more dose. In 6 that grew an oxide or a nitride, it grew no metal, but nothing else either. For 7 precursors, its temperatures of decomposition were a mean 219 K from the published ones (42% of the absolute temperature; +162 K with its sign), or 120 K (23%; +40 K) if their carbon can become graphite, against 85 K for guessing their median. Many of the published ones are only upper bounds, and one is disputed. On the old cases, which are no test of the changes, it grew the metal in 19 of the 24 that did (RPBE in 4, and rev-vdW-DF2 in 2 if every adsorbate crowds every other), and wrongly in 3 of the 11 that didn't. It was off by 78 K (16%; +58 K) in 18 lowest reported temperatures of growth, against 47 K for guessing, and by 267 K (50%; +255 K) in 8 of decomposition, or 126 K (24%; +37 K) with graphite, against 86 K. Temperatures outside 50 to 650 °C count as those ends, and without graphite 9 of the 15 precursors didn't decompose below 650 °C. Most of the processes that grew the metal burn the ligands of Ru, Rh or Ir, and none confirms the model's growth from a chloride, or of a silicide or an aluminide.", "The model also missed our pass mark on published processes for Co, Cu, Ni, Pt, W and four nitrides, with no silicide or aluminide among them. They were listed beforehand, but the model was then changed after runs on closely related cycles, and a few weren't calculated. In rev-vdW-DF2 it grew the metal in 13 of 15 that did (7 if every adsorbate crowds every other, and 4 in RPBE), though two of those were only a Cu precursor's own decomposition. The count stayed at 13 until more of nitrogen's steps were added, which made it 14, but that came after these results had been seen, so the gain is no test. It grew the metal in just 2 of 12 more that had been set aside as poorer tests. It grew a conducting nitride in 2 of 10 that did, and only from 450 °C. Of 28 that gave an oxide, another nitride or nothing, it wrongly grew the conductor in 11 (4 with that crowding), and nothing in 14. With O₂ or O₃ as the only co-reactant, all 12 processes of Co, Cu, Ni and W really gave oxides, but it gave the metal in 7. It was off by a mean 122 K (23% of the absolute temperature; +89 K with its sign) in 11 lowest reported temperatures of growth, most of all on the nitrides, against 79 K for guessing their median. In 11 temperatures of decomposition, many only bounds and none on Cu or Ni, it was off by 264 K (51%; +264 K), or 135 K (26%; +84 K) with graphite, against 66 K. Those figures count as 650 °C the 2 that didn't grow below that, and the 7 that didn't decompose (1 with graphite).", "Against the tabulated enthalpies of 26 whole reactions of 12 precursors (halides, carbonyls and RuO₄), for each molecule of precursor, the mean absolute error was 1.57 eV (47% of the mean size) in rev-vdW-DF2, 1.59 (47%) in r²SCAN+rVV10, 1.94 (57%) in optB88-vdW and 1.76 (52%) in RPBE. Every one was too far uphill in every method, so the methods' spread doesn't show this error. VASP repeated three of them in all but RPBE, and was a further 0.05 to 0.36 eV uphill (2% to 13% of the error). In rev-vdW-DF2, 93 differences between them of over 0.3 eV (5.1 on average) were 15% off, and 95% had the right sign. So rev-vdW-DF2 missed our pass mark (0.5 eV and 15%). For 3 that burn two precursors' ligands, the mean absolute error was 5.53 eV (8.9% of the mean size) in rev-vdW-DF2, 4.46 (7.1%) in r²SCAN+rVV10, 5.67 (9.1%) in optB88-vdW and 4.88 (7.8%) in RPBE. So rev-vdW-DF2 missed our pass mark (the same).", "Against 15 barriers of small molecules on Ru, Rh, Ir and NiAl, derived from measurements (three are those of functionals that match molecular beams, one of them RPBE), the mean absolute error was 0.41 eV (46% of the mean size) in rev-vdW-DF2, 0.50 (55%) in r²SCAN+rVV10, 0.35 (39%) in optB88-vdW and 0.16 (18%) in RPBE. On average rev-vdW-DF2 put the 7 from the gas 0.56 eV (77%) too low, the 5 splittings on the surface 0.29 eV (31%) too low and the 3 recombinations 0.28 eV (22%) too high. In rev-vdW-DF2, 29 differences between them of over 0.2 eV (0.87 on average) were 58% off, and 86% had the right sign. So rev-vdW-DF2 missed our pass mark (0.2 eV and 25%, with differences under 50% off and 85% right in sign). RPBE met it. Trends between faces are barely tested. No measured case had a halogen, a precursor or a large ligand, or was on Mo or a silicide.", "Against 9 binding energies of H, O and small molecules on Ru, Rh and Ir, derived from measurements, the mean absolute error was 0.33 eV (29% of the mean size) in rev-vdW-DF2, 0.49 (43%) in r²SCAN+rVV10, 0.33 (29%) in optB88-vdW and 0.29 (25%) in RPBE. In rev-vdW-DF2, all of them were too strong. RPBE's error is mostly that of NH₃ and two alkanes, which it binds too weakly or not at all. In rev-vdW-DF2, 7 differences between them of over 0.2 eV (0.61 on average) were 25% off, and 100% had the right sign. So rev-vdW-DF2 missed our pass mark (0.2 eV and 25%, with differences under 50% off and 85% right in sign). Trends between faces are barely tested. No measured case had a halogen, a precursor or a large ligand, or was on Mo or a compound."], "this_network": {"fragments": 57, "steps": {"with a saddle": 103, "with no saddle on their lowest proposed path": 3, "with an estimated top": 1, "dropped, since a fragment of theirs falls apart by itself": 7}, "layers": 13}, "how_steps_are_given": "Each functional's list is the reaction energy and the barrier (electronic, in eV), and log10 of the rate constant per second at 200, 300 and 400 °C. All are for the bare face, and count from reactants that lie apart, so crowding changes them. A rate is the constant times each reactant's coverage, and a landing's is for one site at its dose's pressure. The bonds and the prefactor are rev-vdW-DF2's, and the prefactor goes with the electronic barrier at 300 °C. The lists of fastest steps rank only scissions, chosen transfers and desorption, and not additions or most other reverse steps, which may be faster.", "cycle": {"simulation": "rev-vdW-DF2's at 300 °C", "outcome": "self-limited growth; the precursor by itself deposits more if its residues can form MoO2", "its last cycle's balance for each Mo atom, to two figures, without traces but with side reactions, which an endless supply of gas can make huge": "MoO2I2(g) + 180 CH3OH(g) → Mo(s) + 13 HCHO(g) + 170 CO(g) + 350 H2(g) + I2(g) + 2 H2O(g)", "doubt": "For its gases to leave at 300 °C, the model's crowding has to weaken their binding: I2's by at least 3.4 eV. On a real face they may stay, or react in another way.", "route": "One closed route along that cycle's net flows, for one unit of Mo. Others run beside it, so its net reaction needn't be the balance.", "net": {"reaction": "MoO2I2(g) + 4 CH3OH(g) → Mo(s) + 4 HCHO(g) + 2 H2(g) + I2(g) + 2 H2O(g)", "electronic energy, and free energy at 200, 300 and 400 °C with each gas at 1 bar, in eV": {"rev-vdW-DF2": [5.25, 2.1, 1.6, 1.09], "r²SCAN+rVV10": [5.83, 2.68, 2.18, 1.68], "optB88-vdW": [5.32, 2.17, 1.67, 1.16], "RPBE": [5.22, 2.08, 1.57, 1.07]}, "agreement": "The functionals agree on the sign at 300 °C, where they differ by up to 0.61 eV, or 35% of its mean size.", "by_other_methods": {"about": "Enthalpy at 298 K, partly from measurement. The gases and the solid's free atoms are in each method, in Gaussians, with rev-vdW-DF2's vibrations. The atoms condense by their elements' measured enthalpies of sublimation (CRC Handbook, 2000), and a compound forms from its elements in rev-vdW-DF2. It has no spin–orbit coupling, whose lowering of a heavy atom would put deposition further downhill. No rate or simulation uses it. Against the tabulated enthalpies of 12 reductions of gaseous halides and oxides by H₂, the mean absolute error was 0.46 eV (20% of the mean size) in ωB97M-V, 0.55 (23%) in ωB97M(2) and 0.35 (15%) in CCSD(T). So ωB97M-V missed our pass mark (0.5 eV and 15%). On the 26 reactions by which the slabs' methods were checked, the mean absolute error was 0.72 eV (21% of the mean size) in ωB97M-V, 0.85 (25%) in ωB97M(2) and 0.32 (9.4%) in CCSD(T). On the 3 that burn ligands, the mean absolute error was 1.68 eV (2.7% of the mean size) in ωB97M-V, 1.68 (2.7%) in ωB97M(2) and 0.32 (2.1%) in CCSD(T) (on the 1 that gave a value). No scored case had Rh or Ir.", "enthalpy_at_25_°C_eV": {"CCSD(T)": 3.53, "ωB97M-V": 2.98, "ωB97M(2)": 4.12}}}, "doses": [{"dose": "MoO2I2", "sum": "MoO2I2(g) → MoO2* + I2(g)", "steps": [{"step": "MoO2I2(g) → MoO2I2*", "rev-vdW-DF2": [-7.29, 0.0, 3.6, 3.6, 3.5], "r²SCAN+rVV10": [-8.03, 0.0, 3.6, 3.6, 3.5], "optB88-vdW": [-7.18, 0.0, 3.6, 3.6, 3.5], "RPBE": [-5.27, 0.0, 3.6, 3.6, 3.5]}, {"step": "MoO2I2* → MoO2I* + I*", "rev-vdW-DF2": [-0.15, 0.49, 7.0, 7.9, 8.6], "r²SCAN+rVV10": [-0.19, 0.58, 6.1, 7.1, 7.9], "optB88-vdW": [-0.16, 0.53, 6.6, 7.6, 8.3], "RPBE": [-0.24, 0.5, 6.9, 7.8, 8.5], "bonds_at_the_saddle": "Mo–I 4.34 Å", "log10_prefactor": 12.2}, {"step": "MoO2I* → MoO2* + I*", "note": "Its lowest proposed path had no saddle. Any further barrier is the height of a pose on that path over the lowest one.", "rev-vdW-DF2": [-0.42, 0.0, 13.0, 13.1, 13.1], "r²SCAN+rVV10": [-0.47, 0.0, 13.0, 13.1, 13.1], "optB88-vdW": [-0.42, 0.0, 13.0, 13.1, 13.1], "RPBE": [-0.37, 0.0, 13.0, 13.1, 13.1], "log10_prefactor": 13.1}, {"step": "2 I* → I2(g)", "note": "No minimum was found for I2*, whose pieces stand for it.", "rev-vdW-DF2": [5.34, 5.34, -40.7, -31.0, -24.1], "r²SCAN+rVV10": [5.93, 5.93, -47.1, -36.2, -28.6], "optB88-vdW": [5.34, 5.34, -40.8, -31.0, -24.2], "RPBE": [4.43, 4.43, -31.1, -23.0, -17.4], "log10_prefactor": 15.9}]}, {"dose": "CH3OH", "sum": "MoO2* + 4 CH3OH(g) → Mo(s) + 4 HCHO(g) + 2 H2(g) + 2 H2O(g)", "steps": [{"step": "CH3OH(g) → CH3OH*", "times": "4", "rev-vdW-DF2": [-0.91, 0.0, 5.2, 5.1, 5.1], "r²SCAN+rVV10": [-1.03, 0.0, 5.2, 5.1, 5.1], "optB88-vdW": [-0.93, 0.0, 5.2, 5.1, 5.1], "RPBE": [-0.39, 0.0, 5.2, 5.1, 4.9]}, {"step": "MoO2* → MoO* + O*", "rev-vdW-DF2": [0.47, 1.13, 1.3, 3.4, 4.8], "r²SCAN+rVV10": [0.54, 1.25, 0.0, 2.3, 3.9], "optB88-vdW": [0.49, 1.12, 1.4, 3.5, 4.9], "RPBE": [0.42, 0.93, 3.4, 5.1, 6.3], "bonds_at_the_saddle": "Mo–O 2.90 Å", "log10_prefactor": 13.3}, {"step": "MoO* → Mo(s) + O*, as at a kink, with no saddle by assumption", "reaction_energy_eV": {"rev-vdW-DF2": -0.01, "r²SCAN+rVV10": -0.02, "optB88-vdW": 0.01, "RPBE": 0.3}}, {"step": "CH3OH* + O* → CH3O* + OH*", "times": "4", "rev-vdW-DF2": [-0.49, 0.0, 13.0, 13.1, 13.1], "r²SCAN+rVV10": [-0.61, 0.0, 13.0, 13.1, 13.1], "optB88-vdW": [-0.56, 0.0, 13.0, 13.1, 13.1], "RPBE": [-0.53, 0.0, 13.0, 13.1, 13.1], "bonds_at_the_saddle": "O–H 1.13 Å, H–O 1.31 Å", "log10_prefactor": 13.1}, {"step": "CH3O* → HCHO* + H*", "times": "4", "rev-vdW-DF2": [-0.14, 0.64, 7.0, 7.9, 8.6], "r²SCAN+rVV10": [-0.19, 0.67, 6.7, 7.7, 8.3], "optB88-vdW": [-0.09, 0.74, 5.9, 7.0, 7.8], "RPBE": [-0.02, 0.81, 5.3, 6.5, 7.3], "bonds_at_the_saddle": "C–H 1.58 Å", "log10_prefactor": 13.6}, {"step": "HCHO* → HCHO(g)", "times": "4", "rev-vdW-DF2": [2.2, 2.2, -5.7, -1.8, 0.9], "r²SCAN+rVV10": [2.46, 2.46, -8.5, -4.1, -1.0], "optB88-vdW": [2.19, 2.19, -5.7, -1.7, 1.0], "RPBE": [1.49, 1.49, 1.8, 4.4, 6.2], "log10_prefactor": 17.5}, {"step": "2 OH* → H2O* + O*", "times": "2", "rev-vdW-DF2": [0.44, 0.44, 8.8, 9.7, 10.4], "r²SCAN+rVV10": [0.56, 0.56, 7.6, 8.7, 9.5], "optB88-vdW": [0.51, 0.51, 8.1, 9.1, 9.9], "RPBE": [0.54, 0.54, 7.8, 8.9, 9.7], "bonds_at_the_saddle": "O–H 1.13 Å, H–O 1.32 Å", "log10_prefactor": 13.6}, {"step": "H2O* → H2O(g)", "times": "2", "rev-vdW-DF2": [0.77, 0.77, 7.4, 8.6, 9.5], "r²SCAN+rVV10": [0.89, 0.89, 6.1, 7.6, 8.6], "optB88-vdW": [0.77, 0.77, 7.4, 8.7, 9.5], "RPBE": [0.41, 0.41, 11.2, 11.8, 12.2], "log10_prefactor": 15.4}, {"step": "2 H* → H2*", "times": "2", "rev-vdW-DF2": [0.9, 1.0, 2.9, 4.7, 6.0], "r²SCAN+rVV10": [1.05, 1.12, 1.6, 3.7, 5.1], "optB88-vdW": [0.91, 1.03, 2.6, 4.5, 5.8], "RPBE": [0.9, 1.0, 2.9, 4.7, 6.0], "bonds_at_the_saddle": "H–H 1.21 Å", "log10_prefactor": 13.5}, {"step": "H2* → H2(g)", "times": "2", "rev-vdW-DF2": [0.22, 0.22, 12.4, 12.7, 12.9], "r²SCAN+rVV10": [0.3, 0.3, 11.6, 12.0, 12.3], "optB88-vdW": [0.19, 0.19, 12.8, 13.0, 13.1], "RPBE": [0.03, 0.03, 13.0, 13.1, 13.1], "log10_prefactor": 14.7}]}]}, "competing_reactions": {"fastest_steps_of_each_reactant_and_ligand": {"MoO2I2*": [{"step": "MoO2I2* → MoO2* + 2 I*, with no saddle by assumption", "note": "Many starts of MoO2I2* fell apart as they relaxed on the learned potential PET-MAD, so the simulation lets it split and rejoin with no saddle, beside any path that has one. DFT didn't test that.", "reaction_energy_eV": {"rev-vdW-DF2": -0.57, "r²SCAN+rVV10": -0.66, "optB88-vdW": -0.58, "RPBE": -0.61}}, {"step": "MoO2I2* → MoO2I* + I*", "values": "as above"}, {"step": "MoO2I2* → MoOI2* + O*", "rev-vdW-DF2": [0.14, 0.62, 6.5, 7.7, 8.5], "r²SCAN+rVV10": [0.14, 0.7, 5.6, 6.9, 7.9], "optB88-vdW": [0.2, 0.64, 6.3, 7.5, 8.3], "RPBE": [0.33, 0.5, 7.8, 8.7, 9.4], "bonds_at_the_saddle": "Mo–O 2.89 Å", "log10_prefactor": 13.1}, {"step": "MoO2I2* → MoO2I2(g)", "rev-vdW-DF2": [7.29, 7.29, -58.4, -45.0, -35.6], "r²SCAN+rVV10": [8.03, 8.03, -66.3, -51.6, -41.2], "optB88-vdW": [7.18, 7.18, -57.2, -44.1, -34.8], "RPBE": [5.27, 5.27, -36.9, -27.3, -20.5], "log10_prefactor": 19.1}], "CH3OH*": [{"step": "CH3OH* + O* → CH3O* + OH*", "values": "as above"}, {"step": "CH3OH* → CH3O* + H*", "rev-vdW-DF2": [-1.11, 0.43, 10.4, 10.8, 11.2], "r²SCAN+rVV10": [-1.26, 0.49, 9.7, 10.3, 10.7], "optB88-vdW": [-1.16, 0.43, 10.3, 10.8, 11.1], "RPBE": [-0.92, 0.54, 9.2, 9.9, 10.4], "bonds_at_the_saddle": "O–H 1.31 Å", "log10_prefactor": 14.6}, {"step": "CH3OH* → CH3OH(g)", "rev-vdW-DF2": [0.91, 0.91, 6.9, 8.4, 9.4], "r²SCAN+rVV10": [1.03, 1.03, 5.5, 7.3, 8.5], "optB88-vdW": [0.93, 0.93, 6.6, 8.2, 9.2], "RPBE": [0.39, 0.39, 12.4, 12.9, 13.1], "log10_prefactor": 16.3}]}, "the_precursor_alone": {"about": "One dose and purge of the precursor on the clean face at 400 °C, in rev-vdW-DF2's simulation.", "gases_given_off_less_taken_up_per_nm2": {"MoO2I2(g)": -9.2, "I2(g)": 9.1, "I(g)": 0.12}, "left_on_each_nm2": {"MoO2*": 6.5, "O*": 3.6, "Mo*": 0.97, "MoO3*": 0.62}, "doubt": "For its gases to leave at 400 °C, the model's crowding has to weaken their binding: I2's by at least 3.1 eV. On a real face they may stay, or react in another way.", "one_of_its_routes": "MoO2I2(g) → MoO2* + I2(g)", "steps": [{"step": "MoO2I2(g) → MoO2I2*", "values": "as above"}, {"step": "MoO2I2* → MoO2I* + I*", "values": "as above"}, {"step": "MoO2I* → MoO2* + I*", "values": "as above"}, {"step": "2 I* → I2(g)", "values": "as above"}]}, "by_thermodynamics": {"about": "Each reactant's most favourable overall reaction by itself or with the film, whatever its rate, among the calculated solids and this network's gases, by rev-vdW-DF2's free energy at 300 °C.", "MoO2I2": {"reaction": "Mo(s) + MoO2I2(g) → MoI2(s) + MoO2(s)", "electronic energy, and free energy at 200, 300 and 400 °C with each gas at 1 bar, in eV": {"rev-vdW-DF2": [-2.69, -1.48, -1.24, -1.01], "r²SCAN+rVV10": [-3.13, -1.92, -1.68, -1.45], "optB88-vdW": [-2.95, -1.74, -1.5, -1.27], "RPBE": [-0.73, 0.47, 0.71, 0.95]}, "agreement": "The functionals disagree on the sign at 300 °C, where they differ by up to 2.39 eV, or 186% of its mean size."}, "CH3OH": {"reaction": "5/2 Mo(s) + CH3OH(g) → Mo2C(s) + 1/2 MoO2(s) + 2 H2(g)", "electronic energy, and free energy at 200, 300 and 400 °C with each gas at 1 bar, in eV": {"rev-vdW-DF2": [-1.41, -2.13, -2.19, -2.26], "r²SCAN+rVV10": [-1.32, -2.03, -2.09, -2.16], "optB88-vdW": [-1.53, -2.25, -2.31, -2.38], "RPBE": [-0.63, -1.35, -1.41, -1.48]}, "agreement": "The functionals agree on the sign at 300 °C, where they differ by up to 0.90 eV, or 45% of its mean size."}}, "decomposition_in_the_gas": {"method": "Single points in Gaussian bases in our DFT code, on PBE0-D3(BJ) structures, for the single steps that a search with the learned potential OrbMol-v2 found likeliest. Saddles have transition-state theory's rates, and bonds that break without one a ceiling, from rejoining at every collision. The rates are for 10 Pa of the vapour in 100 Pa of N2, and are forward ones alone, so less is lost where the products rejoin. Surfaces, chains and routes of several steps aren't counted, and can be far faster. Against 5 measured rates of silanes' and aluminium alkyls' eliminations at high pressure, the rates were off by a mean factor of 18.1 in ωB97M-V, 19.8 in PBE0-D3(BJ) and 86.0 in r²SCAN-D4. As free-energy barriers, in ωB97M-V, 8 differences between them of over 0.2 eV (0.68 on average) were 29% off, and 100% had the right sign. So ωB97M-V missed our pass mark (tenfold, with differences under 50% off and 85% right in sign). No transition metal's rate was checked, nor the slowing at low pressure. These rates aren't in the simulation.", "MoO2I2": {"fastest_at_400_°C": "MoO2I2 → MoO2I + I", "log10 of a ceiling on the calculated channels' forward rate per second at 200, 300 and 400 °C": {"ωB97M-V": [-12.8, -8.4, -5.3], "PBE0-D3(BJ)": [-15.4, -10.5, -7.0], "r²SCAN-D4": [-16.6, -11.4, -7.8], "ωB97M(2)": [-16.1, -11.0, -7.5], "CCSD(T)": [-15.3, -10.3, -6.9]}}, "CH3OH": {"fastest_at_400_°C": "CH3OH → CH3 + OH", "log10 of a ceiling on the calculated channels' forward rate per second at 200, 300 and 400 °C": {"ωB97M-V": [-27.2, -20.1, -15.0], "PBE0-D3(BJ)": [-26.3, -19.3, -14.4], "r²SCAN-D4": [-24.5, -17.9, -13.2], "ωB97M(2)": [-27.5, -20.3, -15.2], "CCSD(T)": [-26.8, -19.7, -14.8]}}}}, "simulated_growth": {"about": "Simulated every 25 °C. Growth is the metal's atoms a nm² in the last cycle, and counts from 0.15. It's unlimited, as in chemical vapour deposition, if it's over 30 or if a dose of the precursor by itself still deposits over a quarter as much after 200 to 1,900 s of it, on the shared steps, which lack any traps or routes that this cycle's add. That deposit may then still be changing, by tenfold or more. What one reactant deposits otherwise is named at about that share, and etching is a net loss of the metal. Such rates assume an endless supply of gas. Self-limited growth needn't be saturated, since the cycle may clear the residues that stop a reactant by itself. A window is where growth is self-limited, the metal's share of the deposit is within 9 at.% of the film's, the precursor doesn't go on depositing with its residues, and no foreign solid is named. One is named only if it's favoured at the end of every dose (in unlimited growth, of the precursor's), among the elements and the incomplete set of compounds, nearly all binary, that were calculated. The face also has to hold over one atom a nm² of each of its foreign elements, even if only in whole ligands, so a solid may be favoured within a window too. Of several, the one that gains most for each of its atoms is named, though another may be more stable. All four functionals put every checked deposition from a halide, a carbonyl or RuO4 too far uphill, by about half of its enthalpy's mean size, so a lack of growth, or etching, may be false even where they agree.", "doubt": "MoO2I or MoO3 leaves as fast as its vapour pressure in the model allows at 550 and 625 to 650 °C in rev-vdW-DF2; 550 to 650 °C in optB88-vdW. That rate is an upper bound, and the pressure can be several powers of ten off, so any etching, onset or end of growth there is unsure. In rev-vdW-DF2 MoO2I2's dose is over 10,000 times its vapour pressure at 50 to 75 °C, so it would probably just condense there. The model doesn't let it, so any growth there may be false. In rev-vdW-DF2 at 325 to 650 °C the cycles leave over 1.5 units of adsorbed oxide on each nm². Its crowding is from DFT's layers, which from 5 or 6 units a nm² are two storeys of linked oxide, so a real face may go on oxidising. Those curves are unsure among O*, and any oxyhalides keep their footprints. ", "rev-vdW-DF2": {"outcomes": {"50 to 225 °C": "no growth of Mo, with solid MoO2 favoured", "250 °C": "self-limited growth, with solid MoO2 favoured; the precursor by itself deposits more if its residues can form MoO2", "275 to 350 °C": "self-limited growth; the precursor by itself deposits more if its residues can form MoO2", "375 to 650 °C": "no growth of Mo, with solid MoO2 favoured; the precursor by itself deposits more if its residues can form MoO2"}, "°C": [100, 150, 200, 250, 300, 350, 400], "Mo in a cycle": [0, 0, 0, 0.81, 2.1, 2.5, 0], "Mo from the precursor alone": [0, 0, 0.01, 0, 0, 0, 0], "the same if its residues can form solids": [0, 0, 0.016, 0.87, 4.8, 34, 220], "at_225_°C_where_the_cycles_give_no_growth": {"left_on_each_nm2": {"MoO2I2*": 3.2, "O*": 0.37, "Mo*": 0.28, "MoO2*": 0.085}}}, "r²SCAN+rVV10": {"outcomes": {"50 to 275 °C": "no growth of Mo, with solid MoO2 favoured", "300 °C": "self-limited growth, with solid MoO2 favoured; the precursor by itself deposits more if its residues can form MoO2", "325 to 375 °C": "self-limited growth; the precursor by itself deposits more if its residues can form MoO2", "400 to 450 °C": "no growth of Mo, with solid MoO2 favoured; the precursor by itself deposits more if its residues can form MoO2", "475 to 625 °C": "no growth of Mo, with solid MoO2 favoured", "650 °C": "etching, with solid MoO2 favoured"}, "°C": [100, 150, 200, 250, 300, 350, 400], "Mo in a cycle": [0, 0, 0, 0.012, 1.2, 4.2, 0], "Mo from the precursor alone": [0, 0, 0, 0.017, 0, 0, 0], "the same if its residues can form solids": [0, 0, 0, 0.008, 1.2, 6.9, 41], "at_275_°C_where_the_cycles_give_no_growth": {"left_on_each_nm2": {"MoO2I2*": 3.4, "Mo*": 0.22, "O*": 0.14}}}, "optB88-vdW": {"outcomes": {"50 to 200 °C": "no growth of Mo, with solid MoO2 favoured", "225 to 275 °C": "self-limited growth, with solid MoO2 favoured; the precursor by itself deposits more if its residues can form MoO2", "300 to 350 °C": "self-limited growth; the precursor by itself deposits more if its residues can form MoO2", "375 to 400 °C": "self-limited growth, with solid MoO2 favoured; the precursor by itself deposits more if its residues can form MoO2", "425 to 600 °C": "no growth of Mo, with solid MoO2 favoured; the precursor by itself deposits more if its residues can form MoO2", "625 to 650 °C": "no growth of Mo, with solid MoO2 favoured"}, "°C": [100, 150, 200, 250, 300, 350, 400], "Mo in a cycle": [0, 0, 0.0073, 0.66, 2.3, 2.9, 3.5], "Mo from the precursor alone": [0, 0, 0.015, 0, 0, 0, 0], "the same if its residues can form solids": [0, 0, 0.029, 0.65, 3.8, 29, 180], "at_200_°C_where_the_cycles_give_no_growth": {"left_on_each_nm2": {"MoO2I2*": 3.5, "Mo*": 0.31}, "most_limiting_step": "MoO2* → MoO* + O*, in the dose and purge of CH3OH. Its barrier on the bare face is 1.12 eV. Made ten times faster both ways, it raises the growth a few cycles later from 0.0073 to 0.011, the most of 13 tried that pile up no residue. Over the last 20 of 200 more cycles the mean growth is 0.011 with that haste, and 0.0073 without."}}, "RPBE": {"outcomes": {"50 to 425 °C": "no growth of Mo", "450 to 650 °C": "etching"}, "°C": [100, 150, 200, 250, 300, 350, 400], "Mo in a cycle": [0, 0, 0, 0, 0, -0.012, -0.069], "Mo from the precursor alone": [0, 0, 0, 0, 0, -0.012, -0.069], "at_400_°C_where_the_cycles_give_no_growth": {"left_on_each_nm2": {"MoO2*": 2.9, "O*": 2.2, "Mo*": 1.9, "MoO3*": 0.75}}}, "rev-vdW-DF2, if every adsorbate crowds every other": {"50 to 225 °C": "no growth of Mo, with solid MoO2 favoured", "250 °C": "self-limited growth, with solid MoO2 favoured; the precursor by itself deposits more if its residues can form MoO2", "275 to 650 °C": "self-limited growth; the precursor by itself deposits more if its residues can form MoO2"}, "rev-vdW-DF2, if a metal atom can join or leave the film with one halogen, as at a kink": {"50 to 225 °C": "no growth of Mo, with solid MoO2 favoured", "250 °C": "self-limited growth, with solid MoO2 favoured; the precursor by itself deposits more if its residues can form MoO2", "275 to 350 °C": "self-limited growth; the precursor by itself deposits more if its residues can form MoO2", "375 to 650 °C": "no growth of Mo, with solid MoO2 favoured; the precursor by itself deposits more if its residues can form MoO2"}}, "one_simulated_cycle": {"about": "Cycle 7 of rev-vdW-DF2's simulation at 300 °C, on each nm². Only the largest amounts are given.", "doses": [{"dose": "MoO2I2", "gases_given_off_less_taken_up": {"MoO2I2(g)": -2.1, "I2(g)": 2.1, "CO(g)": 0.092}, "left_after_its_purge": {"O*": 2.5, "MoO2I2*": 1.8, "MoO2*": 1.0, "Mo*": 0.52, "MoO3*": 0.47}}, {"dose": "CH3OH", "gases_given_off_less_taken_up": {"H2(g)": 750, "CH3OH(g)": -390, "CO(g)": 360, "HCHO(g)": 28, "H2O(g)": 4.2, "CO2(g)": 0.019}, "left_after_its_purge": {"I*": 1.7, "O*": 1.3, "MoO2*": 0.96, "MoO2I2*": 0.88, "Mo*": 0.52, "MoO2I*": 0.12}}]}, "simulated_window_up_to_400_°C": {"rev-vdW-DF2": "none", "r²SCAN+rVV10": "none", "optB88-vdW": "none", "RPBE": "none", "agreement": "No functional has one.", "rev-vdW-DF2, if every adsorbate crowds every other": "none", "rev-vdW-DF2, if a metal atom can join or leave the film with one halogen, as at a kink": "none", "self-limited growth, without the window's other conditions": {"rev-vdW-DF2": "250 to 350 °C", "r²SCAN+rVV10": "300 to 375 °C", "optB88-vdW": "225 to 400 °C", "RPBE": "none"}}}